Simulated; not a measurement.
{"formula": "Sc5Ru4Hg", "space_group": "P4/mmm", "property": "optical response and colour of a metal", "method": {"name": "r²SCAN", "program": "dft", "known_error": "In our tests on 21 metals, its reflectance near 633 nm missed the measured one by 4 percentage points in the median, but by 19 to 28 in copper, TiN and AuAl₂, and in an earlier test by 38 in VN."}, "notes": ["The spectrum is that of independent particles, without local fields or spin–orbit coupling. The free electrons' damping isn't calculated, but taken as 0.1 eV. The transitions between bands are smeared by 0.1 eV, and their lifetimes, which would smooth peaks and dips, are left out.", "A reflectance is a flat surface's at normal incidence, and the colour is that of its mirror reflection in daylight. They and ε are means over polarisations. The film is free-standing and has that mean ε, and the sunlight is AM1.5G. The sphere is far smaller than the wavelength, and a value for a range is a mean over photon energy. The dip is the lowest clear local minimum from 390 to 750 nm, and its place is only rough.", "The lowest plasmon is taken as the first energy at which ε₁ rises through zero with an ε₂ under 2, or under 5 if that zero is sharp. The strongest peak of energy loss can lie far higher. Over 8 eV ε₁ often grazes zero, so the plasmon can be many eV wide, and another zero could have counted. Its energy hasn't been tested against measurement."], "structure": {"cell": {"a": 3.228, "c": 16.613}, "sites": [["Sc", "1a", 0, 0, 0], ["Sc", "2g", 0, 0, 0.1892], ["Sc", "2g", 0, 0, 0.3767], ["Ru", "2h", 0.5, 0.5, 0.0965], ["Ru", "2h", 0.5, 0.5, 0.2897], ["Hg", "1d", 0.5, 0.5, 0.5]], "relaxed_in": "r²SCAN", "starting_structure": "a calculated one from the Open Quantum Materials Database"}, "values": {"unscreened_plasma_energy_of_free_electrons_eV": 5.6, "least_unscreened_plasma_energy_over_polarisations_eV": 5.11, "polarisation_of_plasmon_and_onset": "across c", "lowest_plasmon_eV": 11.58, "interband_onset_eV": null, "reflectance_percent": {"450 nm": 40, "550 nm": 44, "633 nm": 41, "650 nm": 40}, "permittivity_at_633_nm": {"ε1": 4.6, "ε2": 12}, "dip_in_reflectance": {"wavelength_nm": 660, "reflectance_percent": 40}, "interband_ε2": {"0.5 eV": 74, "0.75 eV": 21, "1 eV": 11, "1.25 eV": 8.0, "1.5 eV": 9.0, "2 eV": 12, "3 eV": 14, "5 eV": 12}, "colour_CIELAB": {"L*": 72, "a*": -3, "b*": 3, "C*": 4}, "sunlight_absorbed_by_an_opaque_piece_percent": 42, "daylight_through_a_10_nm_film_percent": 31, "width_of_hyperbolic_range_eV": 0.0, "absorption_of_a_small_sphere_in_water_um2_per_um3": {"400 to 700 nm": 15, "700 to 1350 nm": 9.0}, "mean_interband_ε2_from_800_to_2500_nm": 18}, "ground_state": {"method": "r²SCAN", "program": "dft", "energy_above_hull_meV_per_atom": 2, "magnetic_order": "none"}, "notes_on_the_results": {"notes": ["The free electrons' plasma energy is 5.60 eV (5.8 across c and 5.1 along c). The plasmon is given for light polarised across c, where the crystal conducts best. That polarisation's ε₁ first rises through zero at 1.59 eV, but with an ε₂ of 10 that is too damped to count as a plasmon. The lowest zero that is sharp, or has little loss, is the plasmon at 11.58 eV.", "Up to 8 eV, the mean ε₂ of the transitions between bands has a local peak of 19 at 3.7 eV. For light polarised across c, the ε₂ of the transitions between bands is already over 1 at 0.3 eV, the lowest energy that is looked at, so no onset is given. A clear window, in which it stays under 1 just above the plasmon, is looked for only where the plasmon lies under 5 eV.", "Between 0.5 and 5 eV, a small sphere of it in water absorbs with its most prominent peak at 1.78 eV, where its cross-section for each volume is 16 μm² per μm³ and ε is −3.7 + 8.1i for the polarisation that absorbs most. By 5 eV that cross-section has risen further, to 41. The sphere's plasmon needs ε₁ near −3.5 and a small ε₂.", "From 1.60 eV to 1.90 eV, ε₁ is negative for one polarisation and positive for another, and that is the widest of several such stretches. But to count as hyperbolic it has to be larger in size than ε₂ in both, and no such range is 0.05 eV wide. Within that stretch it comes nearest at 1.81 eV, where ε is 3.9 + 11i across c and −2.7 + 8.0i along c."]}, "run_times": {"this_property": ["r²SCAN single point with independent-particle optics (10 atoms, 392 k-points, 168 bands, k·p interpolation between the k-points): 2.4 min on 4 vCPUs (Intel Xeon)."]}}